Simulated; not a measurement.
{"formula": "Mn2SiS4", "space_group": "Pnma", "property": "orbital make-up of the electronic states", "method": {"name": "r²SCAN, with Löwdin's projections of the states", "program": "our DFT code", "known_error": "In our tests on 61 crystals, our DFT code and VASP agreed within 0.05 eV on a centre and 1 point on a share nine times in ten, but another choice of orbitals often changes a share by 10 to 60% of itself, and typically moves a centre by 0.1 eV, or by 0.3 for an early metal's d and 0.7 for a metal's p."}, "notes": ["Our DFT code projects the states on free atoms' orbitals, made orthogonal by Löwdin's method, and our own script averages over energy, so counts and shares are approximate.", "A shell's centre is the mean energy of the middle 80% of its filled states, over all its element's atoms, and its marks are the means around their 10% and 90% points. Its count includes its share of the bonds, so a formally empty shell has one too.", "Energies are from the valence-band top, and states are counted down to −12 eV, or −17 for Si 3p and S 3p. A shell may have gaps between its marks, so its centre is a mean and needn't be a level. Weight in a distant band can pull a mark far out, and the centre too.", "The shares of the highest filled and the lowest empty state are means over any states that are degenerate with them. Those within 0.3 eV can differ, since a flatter band nearby can outweigh that state.", "The rest of the states lies in shells that aren't named, such as most elements' outer s, or in no orbital, as between the atoms. Most metals' empty p shells aren't projected on, so their neighbours' counts and shares take in part of that weight.", "The remaining notes are on the crystal's structure and ground state.", "r²SCAN can choose the wrong magnetic order, or give one to a crystal that really has none."], "caution": "The crystal's structure or ground state is in some doubt; see the notes after the results.", "values": {"filled_shells": {"Mn 3d": {"electrons_per_atom": 5.3, "centre_eV": -3.02, "lower_mark_eV": -4.6, "upper_mark_eV": -1.1}, "Si 3p": {"electrons_per_atom": 2.2, "centre_eV": null, "lower_mark_eV": null, "upper_mark_eV": -3.5}, "S 3p": {"electrons_per_atom": 4.9, "centre_eV": -3.62, "lower_mark_eV": -6.2, "upper_mark_eV": -1.3}}, "shares_within_0.3_eV_of_the_valence_band_top_percent": {"S 3p": 66, "Mn 3d": 31, "the rest": 2}, "shares_within_0.3_eV_of_the_conduction_band_bottom_percent": {"Mn 3d": 61, "S 3p": 9, "Si 3p": 4, "the rest": 26}, "shares_of_the_highest_filled_state_percent": {"S 3p": 70, "Mn 3d": 29, "the rest": 1}, "shares_of_the_lowest_empty_state_percent": {"Mn 3d": 56, "S 3p": 8, "Si 3p": 3, "the rest": 33}}, "structure": {"cell": {"a": 12.618, "b": 7.379, "c": 5.921}, "sites": [["Mn", "4a", 0, 0, 0], ["Mn", "4c", 0.2293, 0.25, 0.4904], ["Si", "4c", 0.4102, 0.25, 0.9074], ["S", "4c", 0.0663, 0.25, 0.7373], ["S", "4c", 0.4075, 0.25, 0.2629], ["S", "8d", 0.1669, 0.5225, 0.2538]], "relaxed_in": "r²SCAN", "starting_structure": "a measured one from the Crystallography Open Database"}, "ground_state": {"method": "r²SCAN", "program": "our DFT code", "energy_above_hull_meV_per_atom": 0, "magnetic_order": "antiferromagnetic"}, "notes_on_the_results": {"notes": ["Part of Si 3p lies far down, among the s bands, which pull its lower mark down to −13.7 eV, and can pull its centre too, which comes out at −8.06 eV, so neither is given as a value.", "The remaining notes are on the crystal's structure and ground state.", "Without a U, the gap in r²SCAN of a compound with moments on an open d shell can be several times too narrow."]}, "run_times": {"this_property": ["Our DFT code, r²SCAN single point with density of states (28 atoms, 60 k-points, 400-point k-mesh for the density of states, spin-polarised): 3.0 min on 16 vCPUs (AMD EPYC)."]}}